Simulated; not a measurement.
{"formula": "Hg2NiTeO6", "space_group": "R-3", "property": "orbital make-up of the electronic states", "method": {"name": "r²SCAN+U (U = 2.4 eV on Ni), with Löwdin's projections of the states", "program": "our DFT code", "known_error": "In our tests on eleven compounds of Cr to Ni, VASP's U, which acts on other orbitals than our DFT code's, gave the d states 1 to 9 points more of the valence edge, in one made the lowest empty state another band's, and moved the d states' centre up by up to 0.4 eV and the anion's p down by up to 0.6 in the five where those were compared, while another choice of orbitals often changes a share by 10 to 60% of itself."}, "notes": ["Our DFT code projects the states on free atoms' orbitals, made orthogonal by Löwdin's method, and our own script averages over energy, so counts and shares are approximate.", "A shell's centre is the mean energy of the middle 80% of its filled states, over all its element's atoms, and its marks are the means around their 10% and 90% points. Its count includes its share of the bonds, so a formally empty shell has one too.", "What a shell has below the lowest energy that is counted, as in the 2s bands of N, O and F, is left out, so its count can be short.", "Energies are from the valence-band top, and states are counted down to −12 eV, or −17 for Hg 5d and Te 5s. A shell may have gaps between its marks, so its centre is a mean and needn't be a level. Weight in a distant band can pull a mark far out, and the centre too.", "The U lowers the filled states of the shell that it acts on and raises the empty ones, so these figures depend on its size.", "The shares of the highest filled and the lowest empty state are means over any states that are degenerate with them. Those within 0.3 eV can differ, since a flatter band nearby can outweigh that state.", "These states are calculated without spin–orbit coupling, which would split Hg 5d and Te 5p.", "The remaining notes are on the crystal's structure and ground state.", "In our tests on oxides of divalent Mn or Ni, the gap in r²SCAN with a U was mostly too narrow, by up to 1.8 eV.", "r²SCAN+U can choose the wrong magnetic order, or give one to a crystal that really has none."], "caution": "Some of these results are doubtful; see the notes after them.", "values": {"filled_shells": {"Hg 5d": {"electrons_per_atom": 9.9, "centre_eV": -4.84, "lower_mark_eV": -6.0, "upper_mark_eV": -2.3}, "Ni 3d": {"electrons_per_atom": 8.2, "centre_eV": -2.8, "lower_mark_eV": -5.3, "upper_mark_eV": -1.0}, "Te 5s": {"electrons_per_atom": 0.7, "centre_eV": -9.88, "lower_mark_eV": -10.1, "upper_mark_eV": -7.2}, "Te 5p": {"electrons_per_atom": 1.2, "centre_eV": -5.7, "lower_mark_eV": -6.9, "upper_mark_eV": -2.7}, "O 2p": {"electrons_per_atom": 5.1, "centre_eV": -2.74, "lower_mark_eV": -6.3, "upper_mark_eV": -0.5}}, "shares_within_0.3_eV_of_the_valence_band_top_percent": {"O 2p": 82, "Hg 5d": 9, "Ni 3d": 7, "the rest": 1}, "shares_within_0.3_eV_of_the_conduction_band_bottom_percent": {"O 2p": 19, "Te 5s": 10, "Hg 5d": 2, "the rest": 69}, "shares_of_the_highest_filled_state_percent": {"O 2p": 86, "Hg 5d": 9, "Ni 3d": 4, "the rest": 1}, "shares_of_the_lowest_empty_state_percent": {"O 2p": 13, "Te 5s": 11, "Hg 5d": 2, "the rest": 74}}, "structure": {"cell": {"a": 5.495, "c": 13.645}, "sites": [["Hg", "6c", 0, 0, 0.25], ["Ni", "3a", 0, 0, 0], ["Te", "3b", 0, 0, 0.5], ["O", "18f", 0.0171, 0.4135, 0.2481]], "relaxed_in": "r²SCAN+U (U = 2.4 eV on Ni)", "starting_structure": "a calculated one from the Alexandria database"}, "ground_state": {"method": "r²SCAN+U", "program": "our DFT code", "energy_above_hull_meV_per_atom": 39, "magnetic_order": "antiferromagnetic"}, "notes_on_the_results": {"notes": ["The rest of the states lies in shells that aren't named, such as most elements' outer s, or in no orbital, as between the atoms. At the conduction-band bottom it is so large that the named shells are a poor description. Most metals' empty p shells aren't projected on, so their neighbours' counts and shares take in part of that weight."]}, "run_times": {"this_property": ["Our DFT code, r²SCAN+U single point with density of states (20 atoms, 144 k-points, 700-point k-mesh for the density of states, spin-polarised): 5.2 min on 16 vCPUs (Intel Xeon)."]}}